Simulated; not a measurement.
{"material": "P2₁3 CoSi(100) on I4₁md NbAs(001)", "family": "joints between two conductors", "design": {"substrate": "NbAs", "film": "CoSi", "fit": 1}, "method": "One abrupt interface between two stoichiometric slabs in vacuum, at 0 K, with the film strained to the substrate. Indices are on the axes of each space group's standard setting. Each crystal was relaxed beforehand in r²SCAN+rVV10 in VASP. The learned potential PET-MAD ranked its faces and endings, and with D3 chose the arrangement, and but for magnetic metals and some other magnets set the film's thinning and inner displacements and each slab's far face, which DFT holds as they are. On earlier builds of our DFT code (PAW, 480 eV, dipole correction), r²SCAN+rVV10 first relaxed up to 6 Å on each side of the interface, and the same atoms of each slab alone, for up to three pairs of endings. The reported pair is the one that then had the highest work of separation less the cost of its two cuts, which is the potential's less what the bare slabs gain in DFT. The (001) of NbAs is cut with its metal outermost. Wherever its bare slab's outer plane isn't yet wholly of As, the method starts that slab again with its outer bilayer slid and turned over, so that each Nb lies over an atom of As in the next bilayer, and each As over one of Nb. The film is then joined to the substrate again. PET-MAD, with D3, tries 48 placings of the two relaxed slabs as rigid bodies, and r²SCAN+rVV10 relaxes the best. That cell ends 0.71 J/m² above the first, so the first is reported. In the reported joined cell, NbAs's outer plane is still wholly of Nb. The other bare slab is the search's own, and may not be its lowest.", "check_against_measurements": {"summary": "The works were compared with published values for 30 pairs. The 6 pairs of solid elements, whose values rest on estimated surface energies, were 0.27 J/m² off (root mean square), but the 24 of a metal on a carbide, nitride or boride, mostly measured as liquid drops and then raised by 28% (the median by which the solid metals' calculated surface energies exceed their liquids' measured surface tensions), were 1.3 J/m² too high on average, and their differences hardly beat predicting none (1.15 against 1.26 J/m²). The work functions of 41 faces, nearly all of elements, were 0.31 eV off, and 0.11 eV too low on average. Works between other compounds, and the distance, are unchecked. About a fifth of the library was added after this comparison: most of its magnets, ordered alloys and semimetals, every crystal of over 24 atoms, and those with Pr, Nd or a noble gas.", "properties": {"work of separation": {"bar": "missed, with an error in a change of 1.18 J/m², against a bar of 0.45 and 1.44 for predicting no change", "least_change_taken_as_resolved": "1.45 J/m²"}, "contact potential": {"bar": "missed, with an error in a change of 0.41 eV, against a bar of 0.30 and 0.82 for predicting no change", "least_change_taken_as_resolved": "0.45 eV"}}}, "warnings": ["Nothing tests how far the two crystals would react in time, or whether this interface could be grown. Other faces, endings or oxygen contents can give very different values."], "caution": "Some of these results are doubtful; see the notes after them.", "substrate": {"formula": "NbAs", "space_group": "I4_1md", "lattice_lengths_A": [3.454, 3.454, 11.718], "face": "(001)", "cells_in_the_ending": 1, "outer_planes_before_relaxing": "Nb, As at 1.0 Å, Nb at 2.9 Å", "on_the_relaxed_bare_face": "each element's outermost atom lies at a depth of 0.0 Å for As and 1.0 Å for Nb", "bare_work_function_eV": 4.46}, "film": {"formula": "CoSi", "space_group": "P2_13", "lattice_lengths_A": [4.376, 4.376, 4.376], "face": "(100)", "cells_in_the_ending": 1, "outer_planes_before_relaxing": "CoSi, CoSi at 0.9 Å, CoSi at 2.2 Å", "on_the_relaxed_bare_face": "each element's outermost atom lies at a depth of 0.0 Å for Si and 0.0 Å for Co", "note": "The lattice lengths are the unstrained crystal's, and the bare levels the strained film's.", "bare_work_function_eV": 4.6}, "fit": "5 cells of CoSi(100) on 8 of NbAs(001), with [02-1] along [1-10], in 95.4 Å² and 184 atoms; the film is strained by −0.2% and −0.2% in the plane and +0.4% along its normal", "values": {"work_of_separation_J_per_m2": 2.18, "shortest_distance_across_A": 2.28, "contact_potential_eV": 0.14}, "standard_errors": {}, "definitions": {"work_of_separation_J_per_m2": "The energy to part the interface into two relaxed slabs, with the film still strained.", "shortest_distance_across_A": "The shortest distance between an atom of the substrate and one of the film.", "contact_potential_eV": "The film's work function less the substrate's, on the bare faces that join."}, "search": ["the learned potential PET-MAD, with D3's dispersion, relaxed 32 placings, and has a work of separation of 4.36 J/m² for this one, against its own bare slabs", "NbAs ends, before relaxing and in one cell of its face, in Nb, As at 1.0 Å, Nb at 2.9 Å", "CoSi ends, before relaxing and in one cell of its face, in CoSi, CoSi at 0.9 Å, CoSi at 2.2 Å", "CoSi is chiral, and the search may have laid it in either hand"], "other_endings": [], "bonding": "shortest distance across 2.28 Å (Co–Nb, the film's atom first); contacts within 1.17 times their covalent radii and 0.7 Å of both atoms' shortest: Co–Nb 12.6 per nm² at 2.28–3.12 Å, Si–Nb 13.6 per nm² at 2.41–3.10 Å, Co–As 1.0 per nm² at 2.68 Å", "structure": {"cell_A": [[6.907, 6.907, 0.0], [-6.907, 6.907, 0.0], [0.0, 0.0, 38.4]], "symbols": "As Nb As Nb As Nb As Nb As Nb As Nb As Nb As Nb As Nb As Nb As Nb As Nb As Nb As Nb As Nb As Nb As Nb As Nb As Nb As Nb As Nb As Nb As Nb As Nb As Nb As Nb As Nb As Nb As Nb As Nb As Nb As Nb Co Si Si Co Co Si Si Co Co Si Si Co Co Si Si Co Co Si Si Co Co Si Si Co Co Si Si Co Co Si Si Co Co Si Si Co Co Si Si Co Co Si Si Co Co Si Si Co Co Si Si Co Co Si Si Co Co Si Si Co Co Si Si Co Co Si Si Co Co Si Si Co Co Si Si Co Co Si Si Co Co Si Si Co Co Si Si Co Co Si Si Co Co Si Si Co Co Si Si Co Co Si Si Co Co Si Si Co Co Si Si Co Co Si Si Co Co Si Si Co", "substrate_atoms": 64, "positions_from_the_learned_potential_A": [[-1.73, 5.17, 7.52], [3.45, 10.35, 8.44], [-3.45, 5.17, 10.44], [-1.73, 3.45, 11.42], [-3.45, 3.47, 13.36], [-1.73, 5.2, 14.34], [-1.76, 6.89, 16.36], [-0.01, 5.14, 17.32], [-1.73, 8.63, 7.52], [-3.45, 6.9, 8.44], [-3.45, 8.63, 10.44], [-1.73, 6.9, 11.42], [-3.45, 6.91, 13.37], [-1.74, 8.62, 14.34], [-1.85, 10.38, 16.26], [-0.05, 8.72, 17.08], [-5.18, 8.63, 7.52], [0.0, 13.81, 8.44], [0.0, 1.72, 10.44], [-5.18, 6.9, 11.42], [0.0, 0.01, 13.37], [-5.17, 8.63, 14.33], [1.75, 3.45, 16.28], [-3.43, 8.64, 17.35], [1.72, 5.17, 7.52], [0.0, 3.45, 8.44], [0.0, 5.17, 10.44], [1.73, 3.45, 11.42], [0.0, 3.46, 13.37], [1.72, 5.17, 14.33], [1.62, 6.89, 16.28], [3.41, 5.27, 17.24], [1.72, 8.63, 7.52], [0.0, 6.9, 8.44], [0.0, 8.63, 10.44], [1.73, 6.9, 11.42], [-0.01, 6.9, 13.37], [1.73, 8.62, 14.31], [1.81, 10.35, 16.22], [3.48, 8.59, 17.03], [1.72, 12.08, 7.52], [0.0, 10.35, 8.44], [0.0, 12.08, 10.44], [1.73, 10.36, 11.42], [0.0, 10.35, 13.38], [-5.17, 5.19, 14.33], [-5.14, 6.92, 16.3], [-3.46, 5.16, 17.33], [-1.73, 12.08, 7.52], [-3.45, 10.35, 8.44], [3.45, 5.17, 10.44], [-1.73, 10.36, 11.42], [-3.46, 10.35, 13.36], [-1.73, 12.08, 14.31], [5.23, 6.88, 16.24], [0.04, 12.0, 17.1], [5.18, 8.63, 7.52], [3.45, 6.9, 8.44], [3.45, 8.63, 10.44], [5.18, 6.9, 11.42], [3.45, 6.89, 13.37], [-1.73, 1.74, 14.31], [-1.7, 3.49, 16.25], [-0.02, 1.74, 17.19], [-1.84, 4.39, 30.81], [-4.18, 4.46, 30.88], [-2.48, 6.47, 30.24], [3.43, 9.34, 30.0], [-3.32, 4.83, 28.72], [1.75, 10.2, 28.73], [-2.64, 2.7, 27.92], [1.13, 12.24, 27.84], [-1.81, 4.36, 26.58], [-4.12, 4.5, 26.54], [-2.47, 6.49, 25.73], [3.42, 9.38, 25.68], [-3.31, 4.84, 24.4], [1.75, 10.21, 24.36], [-2.66, 2.7, 23.54], [1.12, 12.24, 23.5], [-1.83, 4.36, 22.25], [-4.14, 4.5, 22.16], [-2.48, 6.51, 21.34], [3.39, 9.38, 21.3], [-3.28, 4.84, 20.08], [1.82, 10.19, 19.69], [-2.56, 2.83, 19.16], [1.15, 12.29, 19.23], [-3.22, 8.53, 30.81], [1.35, 1.69, 30.88], [3.04, 3.71, 30.24], [-4.86, 6.58, 30.0], [-4.7, 8.98, 28.72], [0.37, 0.53, 28.73], [-4.02, 6.84, 27.92], [-0.25, 2.57, 27.84], [-3.19, 8.5, 26.58], [1.41, 1.74, 26.54], [3.05, 3.73, 25.73], [-4.87, 6.61, 25.68], [-4.69, 8.98, 24.4], [0.37, 0.54, 24.36], [-4.04, 6.84, 23.55], [-0.26, 2.58, 23.5], [-3.2, 8.5, 22.24], [1.4, 1.75, 22.16], [3.04, 3.72, 21.38], [-4.88, 6.63, 21.36], [-4.67, 8.96, 20.04], [0.37, 0.55, 19.89], [-4.03, 6.88, 19.23], [-0.2, 2.67, 19.28], [0.92, 9.91, 30.81], [-1.41, 9.98, 30.88], [0.28, 12.0, 30.24], [-0.71, 7.96, 30.0], [-0.56, 10.36, 28.72], [-2.4, 8.82, 28.73], [0.12, 8.22, 27.92], [3.89, 3.95, 27.84], [0.95, 9.88, 26.58], [-1.35, 10.03, 26.54], [0.29, 12.02, 25.73], [-0.73, 7.99, 25.68], [-0.55, 10.36, 24.4], [-2.39, 8.83, 24.36], [0.11, 8.23, 23.56], [3.9, 3.96, 23.5], [0.95, 9.87, 22.25], [-1.35, 10.05, 22.15], [0.3, 12.0, 21.36], [-0.76, 7.99, 21.37], [-0.48, 10.33, 20.01], [-2.32, 8.8, 19.85], [0.21, 8.15, 19.4], [3.9, 3.94, 19.29], [6.45, 7.15, 30.81], [4.11, 7.22, 30.88], [-1.1, 2.33, 30.24], [4.81, 5.2, 30.0], [4.97, 7.59, 28.72], [3.13, 6.06, 28.73], [-1.26, 12.37, 27.92], [2.51, 8.09, 27.84], [6.48, 7.12, 26.58], [4.17, 7.27, 26.54], [-1.09, 2.35, 25.73], [4.8, 5.23, 25.68], [4.98, 7.6, 24.4], [3.14, 6.07, 24.36], [-1.27, 12.37, 23.55], [2.52, 8.1, 23.5], [6.47, 7.12, 22.24], [4.17, 7.29, 22.16], [-1.11, 2.36, 21.38], [4.82, 5.23, 21.36], [4.98, 7.64, 20.04], [3.17, 6.05, 19.94], [-1.3, 12.43, 19.24], [2.49, 8.06, 19.15], [2.3, 5.77, 30.81], [-0.03, 5.84, 30.88], [1.66, 7.86, 30.24], [0.67, 3.81, 30.0], [0.82, 6.21, 28.72], [-1.01, 4.68, 28.73], [1.5, 4.08, 27.92], [-1.64, 6.71, 27.84], [2.33, 5.74, 26.58], [0.03, 5.89, 26.54], [1.67, 7.87, 25.73], [0.65, 3.85, 25.68], [0.83, 6.22, 24.4], [-1.01, 4.68, 24.36], [1.5, 4.08, 23.56], [-1.64, 6.72, 23.5], [2.34, 5.73, 22.25], [0.02, 5.87, 22.2], [1.68, 7.86, 21.39], [0.67, 3.86, 21.37], [0.87, 6.14, 20.12], [-0.99, 4.71, 19.88], [1.61, 4.08, 19.12], [-1.62, 6.74, 19.06]], "relaxed_positions_A": [[-1.73, 5.17, 7.52], [3.45, 10.35, 8.44], [-3.45, 5.17, 10.44], [-1.73, 3.45, 11.42], [-3.45, 3.45, 13.37], [-1.72, 5.18, 14.34], [-1.75, 6.88, 16.38], [-0.0, 5.13, 17.34], [-1.73, 8.63, 7.52], [-3.45, 6.9, 8.44], [-3.45, 8.63, 10.44], [-1.73, 6.9, 11.42], [-3.44, 6.89, 13.37], [-1.74, 8.62, 14.34], [-1.84, 10.36, 16.3], [-0.08, 8.69, 17.13], [-5.18, 8.63, 7.52], [0.0, 13.81, 8.44], [0.0, 1.72, 10.44], [-5.18, 6.9, 11.42], [0.0, -0.01, 13.36], [-5.17, 8.62, 14.32], [1.73, 3.43, 16.29], [-3.45, 8.62, 17.38], [1.72, 5.17, 7.52], [0.0, 3.45, 8.44], [0.0, 5.17, 10.44], [1.73, 3.45, 11.42], [0.01, 3.46, 13.37], [1.73, 5.17, 14.34], [1.65, 6.9, 16.31], [3.39, 5.25, 17.25], [1.72, 8.63, 7.52], [0.0, 6.9, 8.44], [0.0, 8.63, 10.44], [1.73, 6.9, 11.42], [-0.01, 6.9, 13.37], [1.73, 8.61, 14.33], [1.81, 10.33, 16.28], [3.53, 8.58, 17.07], [1.72, 12.08, 7.52], [0.0, 10.35, 8.44], [0.0, 12.08, 10.44], [1.73, 10.36, 11.42], [0.0, 10.34, 13.38], [-5.17, 5.18, 14.33], [-5.14, 6.89, 16.3], [-3.44, 5.17, 17.34], [-1.73, 12.08, 7.52], [-3.45, 10.35, 8.44], [3.45, 5.17, 10.44], [-1.73, 10.36, 11.42], [-3.46, 10.35, 13.36], [-1.73, 12.07, 14.31], [5.25, 6.87, 16.26], [0.05, 11.99, 17.13], [5.18, 8.63, 7.52], [3.45, 6.9, 8.44], [3.45, 8.63, 10.44], [5.18, 6.9, 11.42], [3.45, 6.9, 13.37], [-1.72, 1.73, 14.3], [-1.67, 3.48, 16.29], [0.02, 1.72, 17.26], [-1.85, 4.4, 30.88], [-4.19, 4.46, 30.95], [-2.49, 6.48, 30.31], [3.42, 9.35, 30.07], [-3.33, 4.84, 28.79], [1.74, 10.21, 28.81], [-2.65, 2.7, 27.99], [1.12, 12.24, 27.91], [-1.82, 4.36, 26.66], [-4.13, 4.51, 26.62], [-2.48, 6.5, 25.8], [3.4, 9.38, 25.75], [-3.32, 4.84, 24.48], [1.74, 10.22, 24.43], [-2.66, 2.71, 23.61], [1.11, 12.26, 23.56], [-1.83, 4.38, 22.28], [-4.14, 4.52, 22.22], [-2.49, 6.52, 21.4], [3.39, 9.38, 21.36], [-3.29, 4.87, 20.1], [1.78, 10.22, 19.87], [-2.59, 2.85, 19.22], [1.13, 12.32, 19.26], [-3.23, 8.54, 30.88], [1.34, 1.7, 30.95], [3.03, 3.72, 30.31], [-4.87, 6.58, 30.07], [-4.71, 8.98, 28.79], [0.36, 0.54, 28.81], [-4.03, 6.85, 27.99], [-0.26, 2.57, 27.91], [-3.21, 8.51, 26.66], [1.4, 1.75, 26.62], [3.04, 3.73, 25.8], [-4.88, 6.62, 25.75], [-4.7, 8.99, 24.48], [0.36, 0.55, 24.43], [-4.04, 6.85, 23.61], [-0.27, 2.59, 23.56], [-3.22, 8.52, 22.28], [1.39, 1.77, 22.22], [3.04, 3.72, 21.43], [-4.87, 6.64, 21.4], [-4.7, 8.98, 20.06], [0.36, 0.56, 19.96], [-4.05, 6.89, 19.27], [-0.21, 2.72, 19.3], [0.91, 9.92, 30.88], [-1.43, 9.99, 30.95], [0.27, 12.01, 30.31], [-0.72, 7.96, 30.07], [-0.57, 10.36, 28.79], [-2.41, 8.83, 28.81], [0.11, 8.23, 27.99], [3.88, 3.96, 27.91], [0.94, 9.89, 26.66], [-1.36, 10.04, 26.62], [0.28, 12.02, 25.8], [-0.74, 8.0, 25.75], [-0.56, 10.37, 24.48], [-2.4, 8.84, 24.43], [0.1, 8.24, 23.62], [3.88, 3.97, 23.56], [0.94, 9.89, 22.28], [-1.37, 10.05, 22.21], [0.29, 12.03, 21.41], [-0.77, 8.0, 21.42], [-0.51, 10.36, 20.06], [-2.33, 8.82, 19.9], [0.22, 8.2, 19.47], [3.91, 3.96, 19.31], [6.44, 7.16, 30.88], [4.1, 7.23, 30.95], [-1.11, 2.34, 30.31], [4.8, 5.2, 30.07], [4.96, 7.6, 28.79], [3.12, 6.07, 28.81], [-1.27, 12.37, 27.99], [2.5, 8.1, 27.91], [6.46, 7.12, 26.66], [4.16, 7.27, 26.62], [-1.1, 2.35, 25.8], [4.79, 5.24, 25.75], [4.97, 7.61, 24.48], [3.13, 6.07, 24.43], [-1.28, 12.38, 23.62], [2.5, 8.12, 23.57], [6.45, 7.13, 22.28], [4.16, 7.29, 22.22], [-1.11, 2.38, 21.44], [4.81, 5.24, 21.38], [4.96, 7.66, 20.08], [3.16, 6.08, 19.98], [-1.3, 12.45, 19.26], [2.47, 8.11, 19.2], [2.29, 5.78, 30.88], [-0.04, 5.85, 30.95], [1.65, 7.86, 30.31], [0.66, 3.82, 30.07], [0.81, 6.22, 28.79], [-1.02, 4.68, 28.81], [1.49, 4.09, 27.99], [-1.65, 6.72, 27.91], [2.32, 5.74, 26.66], [0.02, 5.89, 26.62], [1.66, 7.88, 25.8], [0.64, 3.86, 25.75], [0.82, 6.23, 24.48], [-1.02, 4.69, 24.43], [1.48, 4.08, 23.62], [-1.66, 6.73, 23.56], [2.33, 5.73, 22.29], [0.01, 5.88, 22.25], [1.67, 7.86, 21.46], [0.67, 3.87, 21.39], [0.86, 6.15, 20.16], [-1.01, 4.74, 19.91], [1.62, 4.13, 19.16], [-1.61, 6.78, 19.06]], "largest_force_eV_per_A": 0.034}, "notes_on_the_results": {"warnings": ["Alone, the slab of NbAs has rearranged, moving an atom of Nb by 2.1 Å. Its bare levels are that slab's, and the work is measured against it.", "The new slab is one more start, and not a search of the face's reconstructions, and the second joined cell is one more placing. A lower joined cell would have a higher work, and could have another line-up and dipole. The comparison with measurements had each search's own bare slabs and joined cell, so it doesn't test a work that is found this way."]}, "run_times": ["structure search with the learned potential PET-MAD and D3 (184 atoms): 277 s on 16 vCPUs (AMD EPYC).", "r²SCAN+rVV10 relaxation of a slab in our DFT code, 3 runs (64 to 184 atoms): 115 to 420 s each on 16 vCPUs (Intel Xeon).", "r²SCAN+rVV10 single point of a slab in our DFT code, 3 runs (64 to 184 atoms): 127 to 731 s each on 16 vCPUs (Intel Xeon).", "r²SCAN+rVV10 single point of a slab in our DFT code, 2 runs (184 atoms): 180 to 252 s each on 32 vCPUs (AMD EPYC).", "r²SCAN+rVV10 single point of a slab in our DFT code, 2 runs (64 atoms): 44 to 120 s each on 8 vCPUs (AMD EPYC).", "r²SCAN+rVV10 single point of a slab in our DFT code (120 atoms): 207 s on 16 vCPUs (Intel Xeon).", "r²SCAN+rVV10 relaxation of a slab in our DFT code (64 atoms): 138 s on 8 vCPUs (AMD EPYC).", "search of a film's placings with the learned potential PET-MAD and D3 (184 atoms): 65 s on 16 vCPUs (Intel Xeon).", "r²SCAN+rVV10 relaxation of a slab in our DFT code (184 atoms): 1,155 s on 16 vCPUs (AMD EPYC)."]}